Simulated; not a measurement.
{"formula": "TlIrIO6", "space_group": "P312", "property": "relaxed structure and formation energy", "method": {"name": "r²SCAN", "program": "Our DFT code, and our DFT code for spin–orbit coupling, in r²SCAN's locally collinear form", "known_error": "On oxides and halides in our tests, it missed measured formation enthalpies by 0.07 eV per atom and volumes by 1% on average. Its competing phases and elements may have used any of our builds. Put on one zero, their energies agreed within 0.13 meV per atom in nine of ten, but about one magnetic run in fifty ended in another state."}, "notes": ["A learned potential took the relaxation's first steps, and DFT finished it. No distortion of lower symmetry was looked for, except any that an order of spins or orbitals brings, so the crystal may be unstable against one.", "The values with spin–orbit coupling rest on a further run, with no atom moved and the spins started along c. All the others leave it out. In our tests on six compounds, our DFT code and VASP differed by 0.01 eV per atom on average in the coupling's effect on the formation energy.", "The hull is built from a list of measured and predicted phases of these elements, in the same method. Most of those were relaxed by a learned potential and then loosely by DFT, which in a few left the potential's cell as it was.", "In our tests the cohesive energies of 22 transition metals missed by 0.4 eV per atom on average, and a compound carries its elements' errors in proportion.", "Without spin–orbit coupling, which lowers free atoms of Tl, Pb, Bi and Po, the cohesive energy is too high.", "The formation energy is relative to hcp Tl, fcc Ir, solid I₂ and O₂ molecules.", "Our list of phases has no other structure of this formula, so none was compared.", "Its gap is called direct or indirect in the zone of the magnetic cell, which is twice as large as the crystal's primitive cell and folds its bands.", "The magnetic orders were compared without spin–orbit coupling, which is strong on Ir, and can change which is lowest.", "r²SCAN can choose the wrong magnetic order, or give one to a crystal that really has none."], "caution": "Some of these results are doubtful; see the notes after them.", "structure": {"cell": {"a": 5.228, "c": 6.205}, "sites": [["Tl", "1a", 0, 0, 0], ["Ir", "1d", "1/3", "2/3", 0.5], ["I", "1f", "2/3", "1/3", 0.5], ["O", "6l", 0.3781, 0.0072, 0.6732]], "relaxed_in": "r²SCAN", "before_relaxation": {"source": "a calculated one, made by putting other elements into a structure from the Materials Project or the Crystallography Open Database and relaxing it with the learned potential PET-OMat", "space_group": "P312", "cell": {"a": 5.314, "c": 6.202}, "sites": [["Tl", "1a", 0, 0, 0], ["Ir", "1d", "1/3", "2/3", 0.5], ["I", "1f", "2/3", "1/3", 0.5], ["O", "6l", 0.3731, 0.0003, 0.6752]]}}, "values": {"formation_energy_eV_per_atom": -0.561, "energy_above_hull_meV_per_atom": 102, "cohesive_energy_eV_per_atom": 3.62, "band_gap_eV": 0.34, "gap_is_direct": false, "least_direct_gap_eV": 0.49, "density_g_per_cm3": 7.0, "volume_Å3_per_atom": 16.32, "magnetic_order": "antiferromagnetic", "kind_of_order_is_decided_in_this_method": true, "net_moment_μB_per_formula_unit": 0.0, "formation_energy_with_spin_orbit_eV_per_atom": -0.54, "band_gap_with_spin_orbit_eV": 0.29, "dimensions_of_bonding": 3, "is_polar": false, "nearest_neighbours_Å": {"I–O": 1.94, "Ir–O": 1.99, "Tl–O": 2.82}, "neighbours": {"Tl": "6 O at 2.82 Å", "Ir": "6 O at 1.99 Å [IrO₆ octahedron, angles 78 to 95°]", "I": "6 O at 1.94 Å [IO₆ octahedron, angles 81 to 95°]", "O": "1 I at 1.94 Å, 1 Ir at 1.99 Å (I–O–Ir 100°) and 1 Tl at 2.82 Å"}, "lowest_mixture_of_other_formulas": [{"formula": "Tl(IO3)3", "space_group": "R-3", "share_of_atoms": 0.481, "formation_energy_eV_per_atom": -0.376, "structure_is_from": "the Materials Project"}, {"formula": "Tl2Ir2O7", "space_group": "Fd-3m", "share_of_atoms": 0.407, "formation_energy_eV_per_atom": -0.925, "structure_is_from": "Alexandria"}, {"formula": "IrO2", "space_group": "P4_2/mnm", "share_of_atoms": 0.111, "formation_energy_eV_per_atom": -0.949, "structure_is_from": "the Materials Project"}], "energy_above_that_mixture_meV_per_atom": 102}, "notes_on_the_results": {"notes": ["Through its 6 O, Tl shares corners with 6 Ir and 6 I. Through its 6 O, Ir shares edges with 3 I, and corners with 6 Tl. Through its 6 O, I shares edges with 3 Ir, and corners with 6 Tl.", "A distortion to a lower symmetry strains the crystal by up to 1.8% and shifts atoms by up to 0.06 Å, which is averaged out in the structure that is given. Before that averaging, Ir has 6 O (2 at 1.94, 2 at 2.01 and 2 at 2.03 Å).", "Spin–orbit coupling changes the gap by at most a third, and on average narrows the direct gaps by under a third of the least one, so the bands are taken not to be inverted by it.", "Without a U, the gap in r²SCAN of a compound with moments on an open d shell can be several times too narrow.", "The two runs' gaps are 0.29 eV with the coupling and 0.36 eV without it. The gap with the coupling is given as it stands, so its difference from the ground state's own gap includes the change of PAW data. The spins' common axis was held where it started, and another may be lower in energy.", "With spin–orbit coupling, Ir's spin density can point many ways within each atom, and r²SCAN has no unique form for that. The run with it takes the locally collinear form, which follows the spin's direction at each point. The gap and Ir's spin can depend strongly on that choice, and on the code. The projected form, which is our DFT code's default and takes only the spin along one axis, tends to give narrower gaps, and the multicollinear form wider ones. None is known to be the most accurate. We haven't tested this form's energies or densities of states against another code."]}, "run_times": {"relaxation_and_ground_state": ["Our DFT code, r²SCAN single point, 9 runs: from 8 s (9 atoms, 192 k-points, light settings) to 22 s (9 atoms, 180 k-points, spin-polarised, light settings) on 4 vCPUs (Intel Xeon), summing to 2.6 min.", "Our DFT code, r²SCAN single point, 9 runs (spin-polarised): from 8 s (18 atoms, 72 k-points, light settings) to 30 s (36 atoms, 48 k-points, light settings) on 16 vCPUs (Intel Xeon), summing to 2.5 min.", "Our DFT code, r²SCAN relaxation, 8 runs (spin-polarised): from 14 s (9 atoms, 252 k-points, 2 steps) to 83 s (18 atoms, 126 k-points, 12 steps) on 16 vCPUs (Intel Xeon), summing to 5.3 min.", "Our DFT code, r²SCAN single point with band energies, 2 runs (18 atoms, 147 k-points, spin-polarised): 31 s (bands at 22 k-points) and 85 s (bands at 130 k-points) on 16 vCPUs (Intel Xeon).", "Our DFT code, r²SCAN single point with band energies (18 atoms, 42 k-points, bands at 10 k-points, spin-polarised): 41 s on 16 vCPUs (Intel Xeon).", "Our DFT code, r²SCAN+SOC single point with band energies (18 atoms, 42 k-points, bands at 10 k-points, with a search for the band edges over many further k-points): 84 s on 16 vCPUs (Intel Xeon).", "Together these used 3.3 vCPU-hours."]}}